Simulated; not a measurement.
{"material": "amorphous Ge₄₉Se₅₁", "family": "infrared chalcogenide glasses", "design": {"base": "Ge", "second": "Se", "second_percent": 51, "third": null, "third_percent": 0, "fourth": null, "fourth_percent": 0}, "nominal_atomic_percent": {"Ge": 49.0, "Se": 51.0}, "method": "A learned potential (a NEP) cooled 6 melts of about 100 atoms (starting temperature 1200 K) at 0.7 K/ps, under 0.3 GPa, and another, PET-MAD, annealed them. r²SCAN+rVV10 then relaxed each glass's atoms and volume at 0 K. The melts were cooled under a load, which was chosen to bring six trial glasses near their measured densities. So fast a quench leaves more disorder than a real glass has, and the composition may really crystallise or unmix. VASP then calculated the cells in r²SCAN+rVV10 at one k-point, without spin. A cell counts as relaxed if no force is over 0.15 eV/Å. A learned potential proposes how the ions follow a strain or a field, and directions in which it slides are pinned. That can leave one cell's modulus a fifth too high. The moduli are Voigt's averages, an upper bound. Neighbours are counted within 0.4 Å of the sum of their covalent radii but not across four-membered rings, and their means are over the atoms. The mean bond length averages each kind of bond's median. The formation energy is from the elements' crystals and molecules, whose runs had their own cutoff and k-meshes, with no correction. The electrons' responses are plain r²SCAN's. The spectrum is of independent electrons on a finer mesh, with the empty bands raised by HSE06's shift. Tauc's line is fitted where α is 100,000 to 400,000 per cm. The index is at 1550 nm, from that spectrum alone. The index leaves out the defects' absorption, below the Tauc gap or under 0.25 eV in r²SCAN. A nearly gapless cell's index can be a fifth from the others'.", "check_against_measurements": {"summary": "Against measurements on chalcogenide films and glasses, this method's mean error, and its root-mean-square error in a change, were: density 3% low and 4% (32 cases, and 1 with no value); Young's modulus 14% low and 20% (32 cases); index 7% high and 11% (18 cases); dielectric constant κ 4% high and 24% (8 cases, and 2 with no value); Tauc gap 22% low and 29% (27 cases). Over amorphous materials of all sorts, they were 1% high and 2% for 50 bond lengths, and 1% high and 13% for 53 coordination numbers. Between like materials the Tauc gap did no better than predicting no change. There were too few cases to judge dielectric constant κ. No formation energy or thermal conductivity was compared.", "properties": {"density": {"bar": "met", "least_change_taken_as_resolved": "10%"}, "Young's modulus": {"bar": "missed, with an error in a change of 20%, against a bar of 13% and 44% for predicting no change", "least_change_taken_as_resolved": "22%"}, "refractive index": {"bar": "missed, with an error in a change of 11%, against a bar of 3.5% and 22% for predicting no change", "least_change_taken_as_resolved": "13%"}, "mean bond length": {"bar": "missed, with an error in a change of 2.7% among films, against a bar of 2% and 22% for predicting no change", "least_change_taken_as_resolved": "4%"}, "mean coordination number": {"bar": "missed, with an error in a change of 13% (15% among films), against a bar of 10% and 69% for predicting no change", "least_change_taken_as_resolved": "17%"}}, "failed": {"Tauc gap, between like materials": "an error in a change of 29%, against a bar of 9% and 24% for predicting no change"}}, "remarks": ["Tauc's line is fitted to the cells' mean r²SCAN spectrum of independent electrons, raised by that much, where α is 100,000 to 400,000 cm⁻¹."], "density_g_per_cm3": {"mean": 4.755, "standard_error": 0.017, "cells": 6}, "youngs_modulus_gpa": {"mean": 29.475, "standard_error": 1.209, "cells": 6}, "refractive_index": {"mean": 3.474, "standard_error": 0.053, "cells": 4}, "static_dielectric_constant": {"mean": 20.322, "standard_error": 0.027, "cells": 3}, "tauc_gap_ev": {"mean": 0.9, "standard_error": 0.066, "cells": 4}, "mean_coordination": {"mean": 2.99, "standard_error": 0.015, "cells": 6}, "mean_bond_length_angstrom": {"mean": 2.493, "standard_error": 0.005, "cells": 6}, "formation_energy_ev_per_atom": {"mean": -0.127, "standard_error": 0.002, "cells": 6}, "reuss_lower_bound_on_youngs_modulus_gpa": 27.072, "neighbours": {"Ge": {"Ge": {"number": 0.986, "median_distance_angstrom": 2.547}, "Se": {"number": 2.558, "median_distance_angstrom": 2.483}}, "Se": {"Ge": {"number": 2.458, "median_distance_angstrom": 2.483}}}, "spectrum": {"note": "Near and below the gap it includes the defect states that so fast a quench leaves.", "photon_energy_ev": [0.4, 0.9, 1.4, 1.9, 2.4, 2.9, 3.4, 3.9], "epsilon_2": [0.0, 1.39, 3.252, 5.548, 7.706, 9.255, 10.778, 12.01]}, "notes_on_the_results": {"remarks": ["Cell 2 gave no response to a field. Its gap in r²SCAN is under 0.25 eV, which is too narrow for a finite field.", "HSE06's highest filled and lowest empty levels at Γ, which may be a defect's, lie 0.82, 0.55, 1.06, 1.29 eV apart in the cells. It puts the six levels on each side of the gap 0.37 eV further apart, on average, than r²SCAN does.", "The cells' own indices are 3.589, 3.528, 3.426, 3.347, and those cells' mean density is 4.767 g/cm³."]}, "run_times": ["melt and quench on a learned NEP in LAMMPS, and an anneal on PET-MAD-S 1.6, 6 runs (100 atoms): 728 to 749 s each on 4 vCPUs (Intel Xeon).", "r²SCAN+rVV10 relaxation in VASP, 6 runs (100 atoms): 637 to 1,868 s each on 16 vCPUs (AMD EPYC, Intel Xeon).", "r²SCAN response to a field in VASP, 3 runs (100 atoms): 1,366 to 2,094 s each on 16 vCPUs (AMD EPYC, Intel Xeon).", "r²SCAN+rVV10 force constants in VASP, 3 runs (100 atoms): 502 to 652 s each on 16 vCPUs (AMD EPYC).", "r²SCAN+rVV10 elastic constants in VASP, 6 runs (100 atoms): 637 to 1,465 s each on 16 vCPUs (AMD EPYC, Intel Xeon).", "HSE06 levels in VASP, 4 runs (100 atoms): 91 to 178 s each on 16 vCPUs (AMD EPYC, Intel Xeon).", "r²SCAN optical spectrum in VASP, 4 runs (100 atoms): 402 to 771 s each on 16 vCPUs (AMD EPYC, Intel Xeon).", "r²SCAN response to a field in VASP, with no result: 102 s on 16 vCPUs (Intel Xeon)."]}